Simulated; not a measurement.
{"formula": "Ba2Zn4AlGe3", "space_group": "P-4m2", "property": "electric field gradients and quadrupole couplings", "method": {"name": "r²SCAN", "program": "dft", "known_error": "In our tests on 74 crystals, 83 quadrupole couplings of various elements lay typically 10% from the measured ones, and within 25% four times in five, though small ones can be far off."}, "notes": ["The gradients are for atoms at rest. Vzz is the tensor's principal value of largest size. A coupling is the size of eQVzz/h, for the isotope's tabulated quadrupole moment Q (Stone, IAEA, INDC(NDS)-0833, 2021). A site's number counts its element's sites in the structure's order."], "caution": "Some of these results are doubtful; see the notes after them.", "structure": {"cell": {"a": 4.447, "c": 10.932}, "sites": [["Ba", "2g", 0, 0.5, 0.242], ["Zn", "1a", 0, 0, 0], ["Zn", "1b", 0.5, 0.5, 0], ["Zn", "2g", 0, 0.5, 0.6338], ["Al", "1c", 0.5, 0.5, 0.5], ["Ge", "1d", 0, 0, 0.5], ["Ge", "2g", 0, 0.5, 0.8715]], "relaxed_in": "r²SCAN", "starting_structure": "a calculated one from the Alexandria database"}, "values": {"sites": {"Ba": {"Vzz_1e21_V_per_m2": 4.76, "asymmetry": 0.69, "isotope": "137Ba", "quadrupole_coupling_size_MHz": 27.2, "highest_NQR_line_MHz": 14.6}, "Zn1": {"Vzz_1e21_V_per_m2": -1.92, "asymmetry": 0.0, "isotope": "67Zn", "quadrupole_coupling_size_MHz": 5.65, "highest_NQR_line_MHz": 1.7}, "Zn2": {"Vzz_1e21_V_per_m2": -2.15, "asymmetry": 0.0, "isotope": "67Zn", "quadrupole_coupling_size_MHz": 6.34, "highest_NQR_line_MHz": 1.9}, "Zn3": {"Vzz_1e21_V_per_m2": 2.09, "asymmetry": 0.09, "isotope": "67Zn", "quadrupole_coupling_size_MHz": 6.18, "highest_NQR_line_MHz": 1.85}, "Al": {"Vzz_1e21_V_per_m2": -3.6, "asymmetry": 0.0, "Vzz_axis": "along c", "isotope": "27Al", "quadrupole_coupling_size_MHz": 12.8, "highest_NQR_line_MHz": 3.83}, "Ge1": {"Vzz_1e21_V_per_m2": -10.8, "asymmetry": 0.0, "isotope": "73Ge", "quadrupole_coupling_size_MHz": 51.4, "highest_NQR_line_MHz": 8.57}, "Ge2": {"Vzz_1e21_V_per_m2": 2.17, "asymmetry": 0.21, "isotope": "73Ge", "quadrupole_coupling_size_MHz": 10.3, "highest_NQR_line_MHz": 1.71}}}, "ground_state": {"method": "r²SCAN", "program": "dft", "energy_above_hull_meV_per_atom": 31, "magnetic_order": "none"}, "notes_on_the_results": {"notes": ["By Löwdin's projections, Al's p orbital along the axis of Vzz holds 1.04 electrons, and the two across it 0.69 each on average. These counts move charge from anions to cations, so they compare only between sites with like neighbours, and to about 0.03 electron. In our tests such counts followed large changes of a gradient, but not always those of about 10%.", "At Ba, Zn1, Zn2, Zn3, Ge1 and Ge2, a coarser mesh of k-points may change the gradient by up to a quarter, or by 0.04 × 10²¹ V/m² where it is small."]}, "run_times": {"this_property": ["r²SCAN single point with electric field gradients (10 atoms, 1,960 k-points): 19 s on 16 vCPUs (AMD EPYC).", "r²SCAN single point with electric field gradients (10 atoms, 784 k-points): 57 s on 4 vCPUs (AMD EPYC).", "r²SCAN single point (10 atoms, 384 k-points): 41 s on 4 vCPUs (AMD EPYC).", "Together these used 12 vCPU-minutes."]}}